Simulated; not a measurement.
{"formula": "La(CN2)Cl", "space_group": "P2_1/m", "property": "point defect", "of": {"defect": "Cl vacancy"}, "method": {"name": "DD-RSH-CAM supercell at one k-point, with the atoms held where r²SCAN left them after a search in PBEsol, and corrected for its size", "program": "VASP 6.6.1, with our DFT code for the band gap and the permittivities, and pydefect 0.10.1 for the correction", "known_error": "Seven anion vacancies' levels were 0.2 eV from measured ones on average."}, "notes": ["Charges from +1 to −1 were calculated, in a supercell of 60 atoms whose images lie 9.7 Å apart. There, at one mean-value k-point, away from Γ, VASP relaxed six defect structures with PBEsol, and then, with r²SCAN, the best at each charge that the defect held. A relaxation stops, often at its first step in the second functional, once it is predicted to gain under 4 meV more in the first or 8 meV in the second, and that gain is counted. One that runs out of steps may have up to 50 meV left. The size correction (after Kumagai and Oba) uses a static permittivity of 11.7 to 17.7 by axis.", "The remaining notes are on the crystal's structure and ground state.", "The gap in r²SCAN is typically 20 to 30% too narrow, by our tests."], "caution": "Some of these results are doubtful; see the notes after them.", "structure": {"cell": {"a": 5.338, "b": 4.035, "c": 7.589, "beta": 100.43}, "sites": [["La", "2e", 0.1781, 0.25, 0.236], ["C", "2e", 0.3466, 0.25, 0.8588], ["N", "2e", 0.1225, 0.25, 0.881], ["N", "2e", 0.5676, 0.25, 0.841], ["Cl", "2e", 0.7445, 0.25, 0.4567]], "relaxed_in": "r²SCAN", "starting_structure": "a measured one from the Crystallography Open Database"}, "values": {"host_band_gap_eV": 5.56, "stable_charges": [1, 0, -1], "transition_levels": [{"charges": "+1/0", "above_valence_band_eV": 4.34, "below_conduction_band_eV": 1.22}, {"charges": "0/-1", "above_valence_band_eV": 4.91, "below_conduction_band_eV": 0.65}]}, "ground_state": {"method": "r²SCAN", "program": "our DFT code", "energy_above_hull_meV_per_atom": 0, "magnetic_order": "none"}, "notes_on_the_results": {"notes": ["VASP then ran DD-RSH-CAM on three of the defect's structures and on the perfect cell, with the atoms held. Those are the states that were stable in r²SCAN or might become so, and the hybrid hasn't tested any other charge. The valence-band top is the perfect cell's highest level, moved by r²SCAN's step from its k-point to the true top, and the gap of 5.6 eV is DD-RSH-CAM's by our DFT code. DD-RSH-CAM's share of exact exchange falls from 100% at short range to 23% at long range, which is the inverse of the crystal's electronic permittivity, and is half way between at 0.4 Å.", "As the Fermi level rises through the gap, the defect's charge goes from +1 to 0, then −1. (+1/0) lies 4.34 eV above the valence-band top and 1.22 eV below the conduction-band bottom. (0/−1) lies 4.91 eV above the valence-band top and 0.65 eV below the conduction-band bottom.", "Counting from the valence-band top, the study from r²SCAN's energies, in HSE06's gap of 4.7 eV, has (+1/0) at 3.67 eV; (0/−1) at 4.19 eV. That puts (+1/0) 0.99 eV and (0/−1) 0.47 eV below HSE06's conduction-band bottom.", "At a charge of +1, its 4 nearest La (at first 3.05 to 3.18 Å away) move about 0.15 Å outwards, its 2 nearest C (at first 3.10 Å away) move about 0.1 Å inwards, its 6 nearest N (at first 3.22 to 3.48 Å away) move about 0.1 Å inwards, and its 4 nearest Cl (at first 3.36 to 3.45 Å away) move by up to 0.3 Å inwards. At a charge of 0, with one unpaired electron and 75% of the atoms' spin on four La, its 4 nearest La (at first 3.05 to 3.18 Å away) move by under 0.05 Å on average, its 2 nearest C (at first 3.10 Å away) move about 0.05 Å inwards, its 6 nearest N (at first 3.22 to 3.48 Å away) move about 0.05 Å inwards, and its 4 nearest Cl (at first 3.36 to 3.45 Å away) move about 0.1 Å inwards. At a charge of −1, its 4 nearest La (at first 3.05 to 3.18 Å away) move about 0.1 Å inwards, its 2 nearest C (at first 3.10 Å away) move about 0.05 Å inwards, its 6 nearest N (at first 3.22 to 3.48 Å away) move by under 0.05 Å on average, and its 4 nearest Cl (at first 3.36 to 3.45 Å away) move about 0.05 Å inwards.", "Much of the conduction-band bottom lies on La, whose 4f levels r²SCAN misplaces, so the defect's levels are less sure than usual."]}, "run_times": {"this_property": ["Our DFT code, r²SCAN DFPT permittivity and Born charges with their ground state (10 atoms, 60 k-points, further k-points of its own for the field's response): 17 s on 16 vCPUs (AMD EPYC).", "Our DFT code, RPA@r²SCAN dielectric matrix at one q-point with its ground state (10 atoms, 4 k-points, 671 empty bands, 150 eV screening cutoff): 20 s on 16 vCPUs (Intel Xeon).", "Our DFT code, DD-RSH-CAM single point (10 atoms, 36 k-points): 46 s on 16 vCPUs (Intel Xeon).", "Our DFT code, DD-RSH-CAM's screened stand-in single point with band energies (10 atoms, 36 k-points, bands at 3 k-points): 41 s on 16 vCPUs (Intel Xeon).", "Our DFT code, r²SCAN single point (10 atoms, 60 k-points): 7 s on 4 vCPUs (Intel Xeon 6975P-C).", "Our DFT code, HSE06 single point with band energies (10 atoms, 36 k-points, bands at 3 k-points): 48 s on 16 vCPUs (Intel Xeon).", "Our DFT code, r²SCAN single point with band energies (10 atoms, 120 k-points, bands at 4 k-points): 4 s on 4 vCPUs (AMD EPYC).", "Our DFT code, r²SCAN DFPT Γ-point phonons, permittivity and Born charges with their ground state (10 atoms, 60 k-points, further k-points of its own for the field's response): 21 s on 16 vCPUs (AMD EPYC).", "pydefect, finite-size charge corrections, 7 runs: 2 to 5 s each on 4 vCPUs, summing to 20 s.", "Its runs, timed or not, include those on the perfect crystal, and the semilocal search for the defect's structures."]}}